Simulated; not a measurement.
{"formula": "As4S3", "space_group": "Pnma", "property": "the elastic constants, and the bulk, shear and Young's moduli", "method": {"name": "small strains, starting from the crystal as relaxed in PBEsol", "program": "our DFT code", "run_in": "PBEsol", "as_run": ["Our DFT code strained the relaxed crystal, in PBEsol."], "in_general": "The cell is strained slightly along each independent direction, its atoms are relaxed, and the elastic constants are read from the stresses, in the ground state's own method and magnetic order. The moduli are Hill's means for a dense polycrystal at 0 K. They say how a perfect crystal gives at first, and nothing of when it yields or breaks. Our DFT code, VASP or ABINIT gives the forces and stresses, and our own scripts fit the constants to them. Outside our DFT code they also relax the atoms, and they correct VASP's stress for its cutoff.", "caveats": ["The moduli of chains, molecules or separate atoms can depend strongly on how dispersion forces are treated. In our tests on seven such crystals, rVV10 multiplied r²SCAN's bulk modulus by 1.0 to 2.1, most in a noble gas and least in those with hydrogen bonds.", "Another known form has the same space group, so a measurement may be of that."]}, "notes": ["Our DFT code strained the relaxed crystal, in PBEsol.", "The moduli of chains, molecules or separate atoms can depend strongly on how dispersion forces are treated. In our tests on seven such crystals, rVV10 multiplied r²SCAN's bulk modulus by 1.0 to 2.1, most in a noble gas and least in those with hydrogen bonds."], "values": {"bulk_modulus_in_GPa": 8, "shear_modulus_in_GPa": 5, "Young's_modulus_in_GPa": 12}, "structure": {"cell": {"a": 8.929, "b": 7.939, "c": 10.132}, "sites": [["As", "4c", 0.0302, 0.25, 0.0804], ["As", "4c", 0.1605, 0.25, 0.5589], ["As", "8d", 0.1448, 0.5916, 0.7734], ["S", "4c", 0.407, 0.25, 0.6099], ["S", "8d", 0.1656, 0.0379, 0.4104]], "relaxed_in": "PBEsol", "starting_structure": "a measured one from the Crystallography Open Database"}, "notes_on_the_results": {"notes": ["Elastic constants in GPa (atoms relaxed under strains of about 1%, x along a and y in the plane of a and b): C₁₁ = 14.7, C₁₂ = 5.2, C₁₃ = 5.1, C₂₂ = 10.5, C₂₃ = 6.1, C₃₃ = 10.9, C₄₄ = 5.9, C₅₅ = 7.2, C₆₆ = 5.1.", "A polycrystal, by Hill's mean: bulk modulus 7.6 GPa, shear modulus 4.6 GPa, Young's modulus 11.5 GPa, Poisson's ratio 0.25."]}, "run_times": {"this_calculation": ["Our DFT code, PBEsol relaxation in a fixed cell for the elastic constants, 7 runs (28 atoms, 36 k-points): from 13 s (1 step) to 72 s (6 steps) on 16 vCPUs, summing to 4.5 min."]}}